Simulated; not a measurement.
{"formula": "Fe3Al2Si3O12", "space_group": "Ia-3d", "property": "the elastic constants, and the bulk, shear and Young's moduli, in HSE06", "method": {"name": "small strains in HSE06, starting from the crystal as relaxed in HSE06", "program": "dft", "run_in": "HSE06", "as_run": ["The DFT code strained the relaxed crystal in HSE06. Its stresses aren't corrected for its coarse k-mesh, since r²SCAN may not hold this insulator's state."], "in_general": "The crystal is relaxed in HSE06, with D3 dispersion if its ground state is in HSE06+D3 or has layers, chains or molecules, and strained slightly along each independent direction, in its magnetic order. Each cell's atoms are relaxed on a coarse k-mesh, and r²SCAN's change of stress on a fine one corrects for that, except in magnetic, correlated or nearly gapless insulators. The moduli are Hill's means at 0 K. The DFT code relaxes the crystal and each strained cell's atoms, and gives the stresses. Our own scripts combine them and fit the constants."}, "notes": ["The DFT code strained the relaxed crystal in HSE06. Its stresses aren't corrected for its coarse k-mesh, since r²SCAN may not hold this insulator's state."], "values": {"bulk_modulus_in_HSE06_in_GPa": 175, "shear_modulus_in_HSE06_in_GPa": 90, "Young's_modulus_in_HSE06_in_GPa": 230}, "structure": {"cell": {"a": 11.528}, "sites": [["Fe", "24c", 0.125, 0, 0.25], ["Al", "16a", 0, 0, 0], ["Si", "24d", 0.375, 0, 0.25], ["O", "96h", 0.034, 0.0485, 0.6528]], "relaxed_in": "HSE06", "starting_structure": "a measured one from the Crystallography Open Database"}, "notes_on_the_results": {"notes": ["Elastic constants in GPa (atoms relaxed under strains of about 1%, averaged over magnetic domains): C₁₁ = 303, C₁₂ = 111, C₄₄ = 86.3.", "A polycrystal, by Hill's mean: bulk modulus 175 GPa, shear modulus 90.0 GPa, Young's modulus 230 GPa, Poisson's ratio 0.28."], "on_the_method": {"caveats": ["Its ground state is ferrimagnetic by opposed spins, unequal in size or number, on sites that are all alike in the starting structure."]}}, "run_times": {"this_calculation": ["HSE06 relaxation in a fixed cell for the elastic constants, 7 runs (80 atoms, 4 k-points, spin-polarised): from 3.7 min (6 steps) to 12 min (8 steps) on 32 vCPUs, summing to 47 min."]}}